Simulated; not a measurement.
{"formula": "Ge3N4", "space_group": "Fd-3m", "property": "point defect", "of": {"defect": "interstitial Ge"}, "method": {"name": "HSE06 supercell at one k-point, with the atoms held where r²SCAN left them after a search in PBEsol, and corrected for its size", "program": "VASP 6.6.1, with our DFT code for the band gap and the permittivities, and pydefect 0.10.1 for the correction", "known_error": "This sort of defect wasn't checked systematically, but donors' levels deeper than 0.1 eV were 0.3 eV from measured ones on average, and anion vacancies' 0.5 eV."}, "notes": ["Only its likeliest places were calculated, so a lower one may have been missed. Only the nearest neighbours are listed, so longer bonds may be left out.", "The remaining notes are on the crystal's structure and ground state.", "The gap in r²SCAN is typically 20 to 30% too narrow, by our tests."], "caution": "Some of these results are doubtful; see the notes after them.", "values": {"host_band_gap_eV": 3.44, "stable_charges": [4, 2, 0], "further_charges_may_be_stable": true, "transition_levels": [{"charges": "+4/+2", "above_valence_band_eV": 1.53, "below_conduction_band_eV": 1.91}, {"charges": "+2/0", "above_valence_band_eV": 2.78, "below_conduction_band_eV": 0.66}]}, "structure": {"origin_choice": 2, "cell": {"a": 8.215}, "sites": [["Ge", "8a", 0.125, 0.125, 0.125], ["Ge", "16d", 0.5, 0.5, 0.5], ["N", "32e", 0.2581, 0.2581, 0.2581]], "relaxed_in": "r²SCAN", "starting_structure": "a calculated one from the Materials Project"}, "ground_state": {"method": "r²SCAN", "program": "our DFT code", "energy_above_hull_meV_per_atom": 108, "magnetic_order": "none"}, "notes_on_the_results": {"notes": ["Charges from +4 to 0 were calculated, in a supercell of 84 atoms whose images lie 10.1 Å apart. There, at one mean-value k-point, away from Γ, VASP relaxed 22 defect structures with PBEsol, and then, with r²SCAN, the best at each charge that the defect held. A relaxation stops, often at its first step in the second functional, once it is predicted to gain under 4 meV more in the first or 8 meV in the second, and that gain is counted. One that runs out of steps may have up to 50 meV left. The size correction (after Kumagai and Oba) uses a static permittivity of 14.8.", "VASP then ran HSE06 on five of the defect's structures and on the perfect cell, with the atoms held. Those are the states that were stable in r²SCAN or might become so, and the hybrid hasn't tested any other charge. The valence-band top is the perfect cell's highest level, moved by r²SCAN's step from its k-point to the true top, and the gap of 3.4 eV is HSE06's by our DFT code.", "As the Fermi level rises through the gap, the defect's charge goes from +4 to +2, then 0. (+4/+2) lies 1.53 eV above the valence-band top and 1.91 eV below the conduction-band bottom. It takes more than one electron at once (negative U), and there the charge +3 lies 0.72 eV higher. (+2/0) lies 2.78 eV above the valence-band top and 0.66 eV below the conduction-band bottom. It takes more than one electron at once (negative U), and there the charge +1 lies 0.55 eV higher by a hydrogen-like estimate. No negative state was found to be stable in the gap.", "Counting from the valence-band top, the study from r²SCAN's energies, in the same gap, has (+4/+2) at 1.56 eV; (+2/0) at 2.67 eV.", "At a charge of +2, it has 3 N at 1.81 to 1.87 Å and 1 Ge at 2.12 Å, and one Ge atom has moved 1.0 Å away from it. At a charge of 0, it has 3 N at 1.81 to 2.03 Å, and one Ge atom has moved 1.3 Å away from it. At a charge of +4, it has 5 N at 1.80 to 2.14 Å, and one Ge atom has moved 1.4 Å away from it.", "No run was made at a negative charge, since the search stops where PBEsol shows no level of the defect's own for more electrons, so such a state isn't ruled out.", "HSE06 often makes so wide a gap too narrow, by a few tenths of an eV or, in the widest, by over 2 eV, so levels may lie further from one edge or both than is given, and one just inside the true gap may be missed.", "The remaining notes are on the crystal's structure and ground state.", "The crystal lies 108 meV per atom above another structure of this formula, one from the Materials Project in space group P31c."]}, "run_times": {"this_property": ["Our DFT code, r²SCAN single point (14 atoms, 4×4×4 k-mesh): 5 s on 4 vCPUs (AMD EPYC).", "Our DFT code, HSE06 single point with band energies (14 atoms, 4×4×4 k-mesh, bands at 1 k-point): 16 s on 16 vCPUs (AMD EPYC).", "Our DFT code, r²SCAN single point with band energies (14 atoms, 5×5×5 k-mesh, bands at 4 k-points): 6 s on 4 vCPUs (AMD EPYC).", "Our DFT code, r²SCAN DFPT Γ-point phonons, permittivity and Born charges with their ground state (14 atoms, 5×5×5 k-mesh, further k-points of its own for the field's response): 42 s on 4 vCPUs (AMD EPYC 9R45).", "pydefect, finite-size charge corrections, 24 runs: 1 to 3 s each on 4 vCPUs (AMD EPYC), summing to 52 s.", "Its runs, timed or not, include those on the perfect crystal, and the semilocal search for the defect's structures."]}}